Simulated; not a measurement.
{"material": "amorphous SiO₂/largely crystalline HfO₂ with an oxide layer of 75% Ti and 25% Sr", "family": "dipole layers between amorphous silica and largely crystalline hafnia", "design": {"dopant": "Ti", "codopant": "Sr", "share": 25}, "added_cations_1e14_per_cm2": {"Sr": 1.81, "Ti": 5.44}, "method": "Learned potentials made this structure. NEP89 quenched the two films, and PET-MAD relaxed them, and then, with every mass set to 25 u, melted the middle of the stack at 5000 K, held it at 3200 K for 4.5 ps, cooled it to 1400 K in 9 ps and then to 100 K, and relaxed it. r²SCAN at 500 eV (PAW, Γ point, dipole correction) then relaxed it for up to 12 steps, towards 0.12 eV/Å. Atoms tagged 0 stayed where the potentials put them, and those tagged 2 moved as one body. The undoped stacks' and crystalline oxides' values were calculated beforehand in the DFT code, with the same PAW files. A threshold shift is the vacuum step of a blank, which is the same stack with a layer of HfO₂, less this stack's.", "check_against_measurements": "This method missed its check: for six elements, differences between mean shifts were 0.32 V off, where 0.25 was allowed and predicting no change gives 0.44. That supports a large change's direction, and not its size. The other quantities are unchecked. Measured with Sr alone, in other stacks: the most negative of five caps of unknown dose (Kirsch et al., Applied Physics Letters, 2008), whose shifts were 0.25 to 0.6 V in size (Sivasubramani et al., VLSI Symposium 2007). Measured with Ti alone, in other stacks: about +0.25 V for 1 nm of its oxide (Maeng et al., Applied Physics Letters 96, 082905, 2010).", "limits": "There is no silicon channel, gate metal or fixed charge, and the layer was put at the interface by hand. The potentials have no explicit long-range electrostatics. PET-MAD's energies favour large dipoles more than r²SCAN's do, so it probably exaggerates differences between layers. The slab's free faces can set its gap. The melt's height is fixed by an assumed volume for each oxide, which the added thickness mostly repeats.", "note": "This is one small glass. Its step scatters from glass to glass by 0.6 to 1.2 V, depending on the layer, so only the mean of many is a prediction. A state's shares are as the DFT code divides it among the atoms, and another division would give other shares.", "zero_of_the_shifts": "The blank only adds HfO₂ to HfO₂, which should shift nothing, yet its vacuum step lies 0.26 ± 0.05 V from that of the stack with no layer, for an unknown cause. So the zero of these shifts is unsure by about that much, and those from the blank were mostly more negative than the measured ones.", "threshold_shift_of_all_cells_V": {"mean": -0.443, "standard_error": 0.079, "cells": 128, "mean_from_the_stack_with_no_layer": -0.178}, "r2SCAN": {"vacuum_step_hafnia_less_silica_eV": 0.821, "slab_gap_eV": 2.099, "highest_filled_state_shares": {"O": 0.95, "Si": 0.0, "Hf": 0.05, "Ti": 0.0, "Sr": 0.0}, "lowest_empty_state_shares": {"O": 0.19, "Si": 0.01, "Hf": 0.02, "Ti": 0.78, "Sr": 0.0}, "threshold_shift_V": -2.283, "largest_force_left_eV_per_angstrom": 0.085, "dopants": {"Sr": {"effective_coordination_number": 5.7, "oxygen_bond_angstrom": 2.543, "share_of_its_oxygens_on_Si": 0.67, "share_of_its_oxygens_on_Hf": 0.22}, "Ti": {"effective_coordination_number": 4.55, "oxygen_bond_angstrom": 1.883, "share_of_its_oxygens_on_Si": 0.25, "share_of_its_oxygens_on_Hf": 0.75}}, "Si_O_Si_bridges": 42, "oxygens_on_one_Si": 12, "O_O_bonds": 0}, "structure_from_the_learned_potentials": {"cell_angstrom": [10.5, 10.5, 29.0], "elements": "O Si O O O O O O O O O O O Si Si Si O O Si Si O O O O Si Si O Si Si O Si O Si O O O O Si O Si Si O O O Si O O O O O Si O O O O O O O Si O Si O Si O O Si Si Si Si O O O Hf O O Hf Hf O O O O O O O O O O O O Hf O O O Hf O Hf O O O O O O Hf O Hf O O Hf Hf Hf O O Hf O O O Hf Hf O O O O Hf O Hf Hf O Hf O Hf O Hf O O Hf Hf O O O Hf O O O Hf O O Ti O O O O O Ti Sr Ti Ti Ti O O O Ti O O O O Sr", "tags": "0110011100010000110011011111000110010011100000101001011000011110001100111112112222211121222111121121222111221121222211221121212211222112221112121111111111111111111111", "positions_angstrom": [[9.02, 7.674, 6.073], [6.302, 5.032, 11.784], [3.363, 7.408, 10.54], [6.569, 7.898, 8.682], [5.704, 0.952, 7.724], [2.834, 9.086, 12.536], [9.191, 4.447, 17.583], [2.566, 1.935, 9.285], [7.184, 9.766, 6.135], [5.627, 4.313, 5.507], [6.888, 3.154, 7.391], [1.021, 2.274, 14.466], [9.786, 10.264, 6.032], [10.114, 6.482, 6.411], [3.222, 9.884, 6.353], [6.782, 3.162, 5.763], [0.494, 7.706, 12.722], [1.145, 6.124, 10.674], [4.653, 4.762, 6.772], [9.652, 3.538, 6.047], [3.102, 4.698, 9.71], [7.608, 4.173, 11.462], [3.261, 10.345, 7.905], [5.143, 2.772, 9.725], [3.487, 3.098, 9.953], [2.484, 6.249, 9.79], [1.962, 9.837, 10.181], [8.447, 4.12, 16.224], [9.175, 4.836, 8.669], [6.327, 1.685, 5.272], [5.993, 0.391, 6.2], [8.626, 8.236, 10.592], [3.183, 8.958, 11.004], [0.166, 2.249, 5.906], [3.303, 5.57, 6.348], [9.676, 2.704, 12.252], [5.41, 5.811, 7.738], [2.508, 6.942, 6.765], [4.524, 9.763, 10.617], [4.681, 2.458, 12.351], [7.734, 8.829, 9.416], [2.224, 7.022, 8.357], [3.272, 8.268, 6.272], [9.987, 6.098, 8.003], [8.67, 9.215, 6.563], [1.891, 0.118, 5.731], [5.868, 5.974, 10.514], [4.352, 3.371, 7.609], [4.312, 2.113, 13.894], [10.084, 5.055, 5.6], [0.534, 0.724, 6.435], [9.764, 4.187, 10.024], [1.067, 7.062, 6.053], [1.447, 5.144, 13.168], [3.312, 2.626, 11.509], [8.748, 9.251, 8.185], [8.274, 3.358, 5.191], [9.363, 3.619, 7.63], [5.638, 2.512, 8.197], [5.69, 1.287, 11.857], [5.898, 10.267, 11.311], [6.546, 5.903, 13.181], [9.213, 4.063, 11.546], [4.597, 10.316, 5.632], [0.81, 0.624, 8.064], [6.348, 6.304, 8.938], [0.654, 6.178, 12.222], [6.17, 5.644, 14.79], [2.168, 0.381, 8.954], [7.698, 5.417, 8.933], [5.234, 3.965, 12.285], [9.628, 5.507, 12.255], [9.593, 1.55, 14.025], [7.322, 3.012, 16.538], [6.474, 6.122, 18.476], [2.033, 0.828, 23.376], [1.946, 9.508, 19.283], [8.264, 8.518, 17.521], [3.782, 7.227, 23.808], [3.782, 10.034, 23.749], [7.281, 10.036, 23.756], [7.284, 1.977, 23.807], [3.783, 4.784, 23.754], [9.096, 6.5, 19.47], [7.262, 3.799, 20.113], [3.877, 5.98, 19.808], [9.023, 4.831, 21.8], [0.262, 8.437, 15.301], [9.031, 7.552, 21.992], [9.032, 0.83, 23.379], [5.531, 10.079, 21.795], [4.989, 3.793, 17.886], [3.344, 6.2, 16.83], [5.483, 9.651, 19.566], [7.316, 1.674, 14.331], [2.033, 6.078, 23.381], [0.681, 5.704, 15.828], [3.842, 1.961, 16.488], [9.022, 10.079, 21.794], [2.767, 7.984, 15.029], [7.28, 4.786, 23.762], [5.532, 4.83, 21.799], [5.534, 0.829, 23.38], [5.159, 0.93, 18.923], [5.45, 4.818, 19.614], [2.411, 3.884, 18.005], [3.782, 1.975, 23.806], [0.283, 3.415, 22.28], [9.046, 4.577, 19.573], [2.113, 5.114, 19.633], [2.03, 4.826, 21.798], [2.614, 3.869, 15.279], [3.784, 8.664, 22.278], [2.033, 2.3, 21.989], [5.533, 7.552, 21.995], [2.03, 10.075, 21.793], [1.548, 7.314, 16.748], [6.704, 7.388, 17.08], [0.28, 10.034, 23.746], [0.283, 7.227, 23.806], [0.134, 9.009, 17.819], [0.338, 8.853, 20.258], [0.283, 8.664, 22.276], [8.574, 0.031, 12.994], [7.283, 3.42, 22.283], [9.147, 8.366, 19.368], [7.284, 7.228, 23.809], [3.783, 3.415, 22.28], [1.364, 6.651, 18.64], [5.824, 2.221, 15.587], [0.284, 1.975, 23.805], [9.031, 6.081, 23.384], [5.535, 2.302, 21.994], [0.341, 3.921, 20.111], [4.016, 9.196, 15.952], [5.534, 6.08, 23.384], [9.033, 2.303, 21.992], [0.281, 4.785, 23.752], [0.528, 10.491, 13.338], [3.607, 2.167, 18.635], [3.729, 8.924, 20.094], [2.033, 7.549, 21.991], [2.138, 0.898, 18.988], [7.282, 8.669, 22.28], [2.678, 0.013, 15.019], [9.524, 0.561, 15.82], [1.515, 9.087, 13.861], [5.413, 8.794, 17.613], [5.623, 7.065, 15.366], [6.251, 9.373, 12.632], [7.028, 10.171, 10.117], [5.565, 0.081, 15.356], [7.064, 10.269, 14.108], [8.429, 7.687, 12.939], [9.522, 9.357, 16.266], [0.9, 4.34, 14.743], [3.657, 4.511, 16.713], [7.89, 8.929, 15.06], [2.744, 8.999, 17.453], [5.302, 4.335, 15.168], [2.745, 1.855, 14.949], [7.614, 5.531, 15.654], [9.456, 3.632, 15.008], [3.801, 3.412, 20.188], [7.284, 8.87, 20.068], [10.018, 10.28, 11.092]]}, "structure_after_r2SCAN": {"cell_angstrom": [10.5, 10.5, 29.0], "elements": "O Si O O O O O O O O O O O Si Si Si O O Si Si O O O O Si Si O Si Si O Si O Si O O O O Si O Si Si O O O Si O O O O O Si O O O O O O O Si O Si O Si O O Si Si Si Si O O O Hf O O Hf Hf O O O O O O O O O O O O Hf O O O Hf O Hf O O O O O O Hf O Hf O O Hf Hf Hf O O Hf O O O Hf Hf O O O O Hf O Hf Hf O Hf O Hf O Hf O O Hf Hf O O O Hf O O O Hf O O Ti O O O O O Ti Sr Ti Ti Ti O O O Ti O O O O Sr", "tags": "0110011100010000110011011111000110010011100000101001011000011110001100111112112222211121222111121121222111221121222211221121212211222112221112121111111111111111111111", "positions_angstrom": [[9.02, 7.674, 6.073], [6.318, 5.115, 11.777], [3.419, 7.433, 10.52], [6.569, 7.898, 8.682], [5.704, 0.952, 7.724], [2.872, 9.138, 12.519], [9.292, 4.73, 17.544], [2.573, 1.934, 9.29], [7.184, 9.766, 6.135], [5.627, 4.313, 5.507], [6.888, 3.154, 7.391], [1.113, 2.479, 14.53], [9.786, 10.264, 6.032], [10.114, 6.482, 6.411], [3.222, 9.884, 6.353], [6.782, 3.162, 5.763], [0.449, 7.934, 12.623], [1.16, 6.236, 10.668], [4.653, 4.762, 6.772], [9.652, 3.538, 6.047], [3.092, 4.71, 9.72], [7.639, 4.271, 11.477], [3.261, 10.345, 7.905], [5.142, 2.785, 9.717], [3.485, 3.107, 9.966], [2.507, 6.278, 9.801], [2.007, 9.816, 10.16], [8.558, 4.36, 16.192], [9.175, 4.836, 8.669], [6.327, 1.685, 5.272], [5.993, 0.391, 6.2], [8.574, 8.213, 10.617], [3.244, 8.979, 10.999], [0.166, 2.249, 5.906], [3.303, 5.57, 6.348], [9.754, 2.906, 12.31], [5.41, 5.811, 7.738], [2.508, 6.942, 6.765], [4.582, 9.791, 10.632], [4.727, 2.528, 12.347], [7.727, 8.837, 9.425], [2.224, 7.022, 8.357], [3.272, 8.268, 6.272], [9.987, 6.098, 8.003], [8.67, 9.215, 6.563], [1.891, 0.118, 5.731], [5.85, 6.006, 10.489], [4.352, 3.371, 7.609], [4.402, 2.252, 13.902], [10.084, 5.055, 5.6], [0.534, 0.724, 6.435], [9.788, 4.248, 10.03], [1.067, 7.062, 6.053], [1.463, 5.42, 13.192], [3.337, 2.636, 11.521], [8.748, 9.251, 8.185], [8.274, 3.358, 5.191], [9.363, 3.619, 7.63], [5.638, 2.512, 8.197], [5.732, 1.356, 11.841], [5.951, 10.326, 11.321], [6.55, 6.031, 13.132], [9.246, 4.213, 11.563], [4.597, 10.316, 5.632], [0.81, 0.624, 8.064], [6.348, 6.304, 8.938], [0.644, 6.383, 12.203], [6.253, 5.839, 14.767], [2.168, 0.381, 8.954], [7.698, 5.417, 8.933], [5.244, 4.04, 12.227], [9.635, 5.682, 12.22], [9.701, 1.739, 14.026], [7.444, 3.24, 16.501], [6.649, 6.441, 18.326], [2.251, 1.237, 23.323], [2.169, 9.847, 19.268], [8.395, 8.887, 17.553], [4.0, 7.635, 23.754], [4.0, 10.442, 23.695], [7.499, 10.444, 23.703], [7.502, 2.386, 23.753], [4.001, 5.193, 23.7], [9.26, 6.848, 19.393], [7.463, 4.183, 20.059], [4.086, 6.325, 19.71], [9.241, 5.24, 21.747], [0.33, 8.628, 15.248], [9.25, 7.961, 21.939], [9.25, 1.239, 23.325], [5.749, 10.488, 21.741], [5.135, 4.104, 17.802], [3.471, 6.496, 16.777], [5.7, 10.019, 19.516], [7.404, 1.851, 14.319], [2.251, 6.487, 23.327], [0.787, 5.928, 15.85], [3.955, 2.189, 16.482], [9.24, 10.488, 21.741], [2.84, 8.206, 15.02], [7.498, 5.195, 23.708], [5.75, 5.239, 21.746], [5.752, 1.238, 23.326], [5.385, 1.279, 18.82], [5.655, 5.171, 19.532], [2.564, 4.168, 17.96], [4.0, 2.383, 23.753], [0.501, 3.824, 22.227], [9.252, 4.932, 19.536], [2.332, 5.426, 19.609], [2.248, 5.235, 21.744], [2.744, 4.093, 15.223], [4.003, 9.073, 22.224], [2.251, 2.709, 21.935], [5.751, 7.96, 21.941], [2.248, 10.484, 21.74], [1.643, 7.565, 16.751], [6.879, 7.746, 16.968], [0.498, 10.443, 23.692], [0.501, 7.635, 23.753], [0.304, 9.252, 17.745], [0.546, 9.218, 20.194], [0.501, 9.072, 22.223], [8.676, 0.16, 13.036], [7.501, 3.829, 22.23], [9.324, 8.71, 19.38], [7.502, 7.637, 23.755], [4.001, 3.824, 22.227], [1.506, 6.92, 18.622], [5.93, 2.437, 15.597], [0.502, 2.384, 23.752], [9.249, 6.49, 23.33], [5.753, 2.711, 21.941], [0.551, 4.279, 20.064], [4.138, 9.392, 15.941], [5.752, 6.488, 23.331], [9.251, 2.712, 21.939], [0.5, 5.194, 23.698], [0.648, 10.719, 13.336], [3.797, 2.492, 18.603], [3.953, 9.306, 20.044], [2.251, 7.958, 21.937], [2.332, 1.22, 18.904], [7.5, 9.078, 22.227], [2.778, 0.206, 14.987], [9.604, 0.802, 15.839], [1.619, 9.312, 13.908], [5.568, 9.09, 17.567], [5.73, 7.282, 15.301], [6.341, 9.485, 12.658], [7.053, 10.203, 10.104], [5.651, 0.286, 15.339], [7.15, 10.447, 14.122], [8.416, 7.776, 13.052], [9.651, 9.601, 16.284], [1.002, 4.566, 14.77], [3.766, 4.8, 16.667], [7.925, 9.083, 15.122], [2.885, 9.25, 17.433], [5.405, 4.52, 15.123], [2.833, 2.064, 14.978], [7.739, 5.742, 15.541], [9.578, 3.85, 15.002], [4.01, 3.772, 20.125], [7.473, 9.245, 20.042], [10.128, 10.086, 11.206]]}, "run_times": ["melt and quench of 2 cells with the learned potential PET-MAD, 64 runs (166 atoms): 2,059 to 6,243 s each on 4 vCPUs (AMD EPYC, Intel Xeon).", "r²SCAN relaxation, 128 runs (166 atoms): 95 to 902 s each on 16 vCPUs (AMD EPYC, Intel Xeon).", "HSE06 single point, 4 runs (166 atoms): 474 to 616 s each on 16 vCPUs (AMD EPYC)."]}